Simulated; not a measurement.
{"material": "amorphous SiO₂/largely crystalline HfO₂ with an oxide layer of 75% Dy and 25% Ge", "family": "dipole layers between amorphous silica and largely crystalline hafnia", "design": {"dopant": "Ge", "codopant": "Dy", "share": 75}, "added_cations_1e14_per_cm2": {"Dy": 5.44, "Ge": 1.81}, "method": "Learned potentials made this structure. NEP89 quenched the two films, and PET-MAD relaxed them, and then, with every mass set to 25 u, melted the middle of the stack at 5000 K, held it at 3200 K for 4.5 ps, cooled it to 1400 K in 9 ps and then to 100 K, and relaxed it. r²SCAN in our DFT code at 500 eV (PAW, Γ point, dipole correction) then relaxed it for up to 12 steps, towards 0.12 eV/Å. Atoms tagged 0 stayed where the potentials put them, and those tagged 2 moved as one body. The undoped stacks' and crystalline oxides' values were calculated beforehand in our DFT code, with the same PAW files. A threshold shift is the vacuum step of a blank, which is the same stack with a layer of HfO₂, less this stack's. The learned potential is poor for open 4f shells, so it melted Y in place of Dy, and only the DFT relaxation tells the two apart. There Dy is trivalent, with its 4f electrons held in the core, so their levels are left out of the gap.", "check_against_measurements": "This method missed its check: for six elements, differences between mean shifts were 0.32 V off, where 0.25 was allowed and predicting no change gives 0.44. That supports a large change's direction, and not its size. The other quantities are unchecked. Measured with Dy alone, in other stacks: about −0.25 V from a 1 nm cap, of which an unknown share reached the interface (Van Elshocht et al., Journal of Vacuum Science and Technology B 27, 209, 2009). No measured shift was compared for Ge.", "limits": "There is no silicon channel, gate metal or fixed charge, and the layer was put at the interface by hand. The potentials have no explicit long-range electrostatics. PET-MAD's energies favour large dipoles more than r²SCAN's do, so it probably exaggerates differences between layers. The slab's free faces can set its gap. The melt's height is fixed by an assumed volume for each oxide, which the added thickness mostly repeats.", "note": "This is one small glass. Its step scatters from glass to glass by 0.6 to 1.2 V, depending on the layer, so only the mean of many is a prediction. A state's shares are as our DFT code divides it among the atoms, and another division would give other shares.", "caution": "Some of these results are doubtful; see the notes after them.", "zero_of_the_shifts": "The blank only adds HfO₂ to HfO₂, which should shift nothing, yet its vacuum step lies 0.26 ± 0.05 V from that of the stack with no layer, for an unknown cause. So the zero of these shifts is unsure by about that much, and those from the blank were mostly more negative than the measured ones.", "threshold_shift_of_all_cells_V": {"mean": -0.312, "standard_error": 0.073, "cells": 125, "mean_from_the_stack_with_no_layer": -0.043}, "r2SCAN": {"vacuum_step_hafnia_less_silica_eV": -1.286, "slab_gap_eV": 3.86, "highest_filled_state_shares": {"O": 0.95, "Si": 0.03, "Hf": 0.01, "Dy": 0.01, "Ge": 0.0}, "lowest_empty_state_shares": {"O": 0.56, "Si": 0.04, "Hf": 0.03, "Dy": 0.29, "Ge": 0.09}, "threshold_shift_V": -0.536, "largest_force_left_eV_per_angstrom": 0.05, "dopants": {"Dy": {"effective_coordination_number": 4.76, "oxygen_bond_angstrom": 2.23, "share_of_its_oxygens_on_Si": 0.48, "share_of_its_oxygens_on_Hf": 0.4}, "Ge": {"effective_coordination_number": 3.84, "oxygen_bond_angstrom": 1.759, "share_of_its_oxygens_on_Si": 0.25, "share_of_its_oxygens_on_Hf": 0.25}}, "Si_O_Si_bridges": 42, "oxygens_on_one_Si": 12, "O_O_bonds": 0}, "structure_from_the_learned_potentials": {"cell_angstrom": [10.5, 10.5, 29.0], "elements": "O O Si O O O O O O Si Si Si Si O O Si O Si O O O Si Si O O Si O O Si O O O O Si O Si Si O O Si O O O O O O O O Si O O O Si O O O O Si Si Si Si O Si Si O O O O O Si O O Hf O O Hf O Hf Hf O O O Hf Hf O O Hf O Hf O Hf O O O Hf O Hf O O O O O Hf O O O O O O O O O O O O O O O O Hf O O Hf Hf O O O Hf O O Hf Hf O O O Hf O O Hf Hf O Hf Hf Hf O Dy O Dy Dy O Ge Dy O O O Ge O O O O O O Dy Dy O", "tags": "110010010100100011101110111010101001111001101001011001010110000100111010212121212121211122222212111112212222111211112111111211222211222212212122111111111111111111111", "positions_angstrom": [[1.283, 0.181, 11.947], [4.499, 8.681, 9.804], [0.344, 5.976, 6.102], [9.718, 9.804, 5.291], [4.457, 3.344, 10.505], [4.152, 6.838, 7.789], [7.251, 0.693, 5.175], [0.165, 8.254, 11.792], [0.529, 8.757, 7.41], [8.367, 2.834, 10.902], [0.458, 9.596, 8.782], [3.5, 6.407, 6.362], [2.537, 2.797, 15.343], [6.832, 5.11, 6.652], [0.654, 3.058, 7.834], [5.507, 4.121, 6.521], [6.684, 10.182, 9.725], [9.177, 8.513, 11.123], [8.168, 5.745, 8.975], [6.113, 8.684, 7.795], [1.716, 2.126, 10.105], [5.723, 3.791, 9.609], [7.751, 5.686, 10.508], [4.323, 5.068, 5.905], [3.966, 3.422, 14.648], [1.484, 9.142, 11.433], [5.538, 2.292, 12.762], [5.189, 3.599, 8.029], [0.453, 2.093, 9.115], [5.562, 2.706, 5.649], [8.491, 4.442, 11.267], [8.28, 10.356, 7.378], [8.256, 1.962, 12.299], [6.818, 10.139, 8.062], [4.544, 0.043, 5.259], [1.563, 1.792, 11.696], [4.406, 2.154, 11.567], [4.597, 0.753, 10.772], [9.586, 9.137, 9.634], [5.759, 1.071, 5.812], [3.595, 9.379, 7.409], [5.466, 9.337, 12.183], [6.978, 2.784, 9.975], [9.48, 6.137, 7.032], [3.015, 2.124, 12.329], [8.721, 3.647, 7.383], [3.735, 7.748, 5.4], [1.663, 9.181, 9.81], [0.486, 8.895, 5.775], [9.531, 2.309, 9.878], [8.243, 7.127, 11.082], [1.92, 6.02, 6.58], [4.563, 8.34, 8.213], [10.168, 5.92, 16.534], [1.916, 9.595, 5.331], [6.161, 5.254, 10.275], [0.292, 7.362, 5.206], [5.32, 9.833, 10.578], [5.421, 2.676, 14.4], [8.717, 0.44, 5.907], [3.476, 9.358, 5.781], [0.119, 4.393, 5.624], [10.071, 3.192, 6.618], [0.584, 5.253, 15.327], [9.642, 1.796, 5.905], [0.574, 0.648, 8.406], [9.862, 4.285, 14.752], [2.76, 8.433, 12.136], [6.452, 3.796, 14.948], [8.234, 5.179, 7.52], [8.389, 9.532, 12.076], [5.866, 0.78, 7.408], [6.632, 5.861, 22.298], [3.109, 3.092, 19.905], [4.883, 6.975, 22.007], [6.634, 6.851, 18.363], [6.631, 4.488, 23.77], [4.854, 4.271, 19.716], [1.385, 3.198, 23.398], [1.36, 0.328, 18.171], [3.134, 4.488, 23.769], [6.63, 8.317, 19.94], [8.384, 8.448, 23.394], [1.358, 4.17, 19.73], [1.386, 9.703, 21.811], [5.694, 1.205, 14.992], [8.36, 4.168, 19.765], [1.447, 5.602, 18.375], [3.132, 5.861, 22.296], [3.133, 9.738, 23.77], [10.133, 0.615, 22.294], [10.133, 4.491, 23.771], [3.133, 2.047, 23.825], [6.633, 7.297, 23.823], [1.403, 9.448, 19.618], [1.385, 4.452, 21.814], [10.143, 6.788, 18.434], [10.085, 5.581, 20.144], [10.049, 3.034, 19.852], [1.503, 1.928, 14.536], [5.149, 8.28, 17.874], [8.381, 4.453, 21.815], [8.384, 3.197, 23.398], [1.332, 8.077, 17.95], [10.133, 2.049, 23.822], [3.132, 7.297, 23.821], [4.883, 1.726, 22.008], [10.133, 7.3, 23.822], [4.813, 5.598, 18.146], [4.976, 0.338, 18.073], [10.191, 8.316, 19.908], [8.382, 9.702, 21.81], [10.136, 9.11, 15.897], [10.036, 0.369, 20.019], [1.304, 2.806, 18.15], [3.191, 8.339, 19.722], [8.383, 6.977, 22.006], [6.582, 5.606, 20.11], [8.331, 5.472, 18.256], [3.087, 1.679, 18.426], [3.232, 6.937, 16.372], [6.67, 0.359, 20.111], [6.594, 1.721, 18.598], [6.633, 0.612, 22.298], [6.663, 6.272, 16.341], [3.198, 5.593, 20.186], [10.132, 9.741, 23.764], [1.384, 8.448, 23.394], [4.883, 9.699, 21.813], [1.385, 1.729, 22.007], [8.409, 9.352, 19.687], [10.173, 1.621, 18.329], [4.884, 4.45, 21.812], [6.634, 2.047, 23.824], [6.634, 9.738, 23.769], [4.884, 8.445, 23.396], [3.702, 9.253, 14.651], [8.383, 1.728, 22.006], [3.133, 0.612, 22.298], [3.09, 6.801, 18.368], [1.383, 6.977, 22.006], [4.934, 9.454, 19.648], [10.132, 5.863, 22.298], [4.884, 3.196, 23.396], [8.266, 0.109, 17.972], [4.747, 5.66, 15.454], [8.229, 2.844, 17.988], [8.149, 4.683, 16.206], [7.096, 0.246, 13.129], [4.974, 2.839, 18.218], [4.156, 8.384, 13.172], [10.005, 2.282, 14.005], [4.809, 6.892, 13.676], [7.418, 9.862, 15.283], [0.404, 2.718, 12.208], [8.866, 10.183, 16.248], [6.651, 3.053, 20.08], [3.187, 0.334, 20.089], [9.552, 1.328, 16.127], [1.848, 4.254, 15.739], [1.137, 6.49, 14.489], [3.189, 1.828, 16.454], [1.592, 8.237, 15.596], [5.256, 9.824, 16.124], [8.406, 7.962, 18.142]]}, "structure_after_r2SCAN": {"cell_angstrom": [10.5, 10.5, 29.0], "elements": "O O Si O O O O O O Si Si Si Si O O Si O Si O O O Si Si O O Si O O Si O O O O Si O Si Si O O Si O O O O O O O O Si O O O Si O O O O Si Si Si Si O Si Si O O O O O Si O O Hf O O Hf O Hf Hf O O O Hf Hf O O Hf O Hf O Hf O O O Hf O Hf O O O O O Hf O O O O O O O O O O O O O O O O Hf O O Hf Hf O O O Hf O O Hf Hf O O O Hf O O Hf Hf O Hf Hf Hf O Dy O Dy Dy O Ge Dy O O O Ge O O O O O O Dy Dy O", "tags": "110010010100100011101110111010101001111001101001011001010110000100111010212121212121211122222212111112212222111211112111111211222211222212212122111111111111111111111", "positions_angstrom": [[1.17, 0.257, 11.92], [4.492, 8.702, 9.8], [0.344, 5.976, 6.102], [9.718, 9.804, 5.291], [4.431, 3.414, 10.493], [4.152, 6.838, 7.789], [7.251, 0.693, 5.175], [0.127, 8.307, 11.793], [0.529, 8.757, 7.41], [8.371, 2.889, 10.847], [0.458, 9.596, 8.782], [3.5, 6.407, 6.362], [2.524, 3.016, 15.165], [6.832, 5.11, 6.652], [0.654, 3.058, 7.834], [5.507, 4.121, 6.521], [6.687, 10.209, 9.714], [9.153, 8.552, 11.101], [8.157, 5.766, 8.963], [6.113, 8.684, 7.795], [1.732, 2.136, 10.072], [5.707, 3.834, 9.602], [7.736, 5.73, 10.492], [4.323, 5.068, 5.905], [3.969, 3.602, 14.472], [1.425, 9.215, 11.432], [5.536, 2.34, 12.684], [5.189, 3.599, 8.029], [0.456, 2.092, 9.103], [5.562, 2.706, 5.649], [8.493, 4.488, 11.233], [8.28, 10.356, 7.378], [8.271, 2.04, 12.249], [6.818, 10.139, 8.062], [4.544, 0.043, 5.259], [1.542, 1.849, 11.665], [4.382, 2.189, 11.51], [4.582, 0.819, 10.668], [9.577, 9.145, 9.608], [5.759, 1.071, 5.812], [3.595, 9.379, 7.409], [5.45, 9.459, 12.142], [6.966, 2.828, 9.956], [9.48, 6.137, 7.032], [3.01, 2.098, 12.298], [8.721, 3.647, 7.383], [3.735, 7.748, 5.4], [1.654, 9.207, 9.819], [0.486, 8.895, 5.775], [9.524, 2.321, 9.843], [8.221, 7.168, 11.066], [1.92, 6.02, 6.58], [4.563, 8.34, 8.213], [10.172, 6.154, 16.338], [1.916, 9.595, 5.331], [6.149, 5.295, 10.264], [0.292, 7.362, 5.206], [5.301, 9.891, 10.529], [5.438, 2.856, 14.29], [8.717, 0.44, 5.907], [3.476, 9.358, 5.781], [0.119, 4.393, 5.624], [10.071, 3.192, 6.618], [0.587, 5.491, 15.128], [9.642, 1.796, 5.905], [0.574, 0.648, 8.406], [9.861, 4.534, 14.554], [2.706, 8.565, 12.167], [6.45, 4.022, 14.773], [8.234, 5.179, 7.52], [8.356, 9.593, 12.012], [5.866, 0.78, 7.408], [6.607, 6.119, 22.09], [3.084, 3.355, 19.704], [4.859, 7.232, 21.799], [6.615, 7.093, 18.177], [6.606, 4.746, 23.562], [4.831, 4.516, 19.51], [1.36, 3.455, 23.19], [1.343, 0.578, 17.979], [3.109, 4.746, 23.561], [6.605, 8.564, 19.756], [8.359, 8.706, 23.186], [1.327, 4.424, 19.523], [1.361, 9.961, 21.604], [5.762, 1.446, 14.988], [8.338, 4.416, 19.553], [1.43, 5.852, 18.177], [3.107, 6.119, 22.088], [3.108, 9.996, 23.562], [10.108, 0.872, 22.086], [10.108, 4.749, 23.563], [3.109, 2.305, 23.617], [6.609, 7.555, 23.615], [1.379, 9.7, 19.421], [1.36, 4.71, 21.607], [10.128, 7.049, 18.228], [10.06, 5.837, 19.936], [10.023, 3.288, 19.644], [1.452, 2.133, 14.424], [5.107, 8.506, 17.718], [8.357, 4.71, 21.608], [8.359, 3.455, 23.19], [1.332, 8.326, 17.76], [10.109, 2.307, 23.614], [3.108, 7.555, 23.613], [4.859, 1.984, 21.8], [10.109, 7.558, 23.614], [4.786, 5.826, 17.928], [4.939, 0.581, 17.896], [10.168, 8.57, 19.699], [8.357, 9.96, 21.602], [10.117, 9.277, 15.788], [9.997, 0.621, 19.805], [1.279, 3.061, 17.948], [3.165, 8.602, 19.546], [8.358, 7.235, 21.799], [6.56, 5.854, 19.902], [8.318, 5.725, 18.047], [3.067, 1.929, 18.244], [3.207, 7.166, 16.195], [6.642, 0.616, 19.912], [6.57, 1.975, 18.386], [6.608, 0.87, 22.09], [6.639, 6.516, 16.159], [3.188, 5.856, 19.98], [10.108, 9.998, 23.556], [1.36, 8.705, 23.186], [4.858, 9.957, 21.605], [1.36, 1.987, 21.8], [8.373, 9.599, 19.499], [10.161, 1.87, 18.126], [4.859, 4.708, 21.605], [6.609, 2.305, 23.616], [6.609, 9.996, 23.561], [4.859, 8.703, 23.189], [3.734, 9.465, 14.55], [8.358, 1.986, 21.799], [3.108, 0.87, 22.091], [3.072, 7.063, 18.192], [1.358, 7.235, 21.798], [4.909, 9.708, 19.469], [10.108, 6.121, 22.091], [4.859, 3.454, 23.188], [8.185, 0.332, 17.776], [4.714, 5.816, 15.362], [8.209, 3.094, 17.772], [8.141, 4.956, 15.998], [7.097, 0.356, 13.047], [4.95, 3.09, 18.019], [4.156, 8.526, 13.112], [9.954, 2.511, 13.896], [4.803, 7.034, 13.588], [7.414, 10.001, 15.138], [0.421, 2.859, 12.106], [8.849, 10.359, 16.105], [6.632, 3.301, 19.868], [3.158, 0.593, 19.9], [9.54, 1.504, 15.971], [1.86, 4.496, 15.532], [1.136, 6.73, 14.296], [3.175, 2.064, 16.283], [1.601, 8.464, 15.405], [5.283, 10.022, 15.997], [8.374, 8.213, 17.949]]}, "notes_on_the_results": {"known_limit": "Where our DFT code holds a lanthanide's 4f shell in the core, it uses pslibrary's PAW files with an added f projector. That projector was set by agreement with VASP, so a repeat in VASP isn't wholly independent. "}, "run_times": ["melt and quench of 2 cells with the learned potential PET-MAD, 64 runs (165 atoms): 2,456 to 5,057 s each on 4 vCPUs (AMD EPYC, Intel Xeon).", "r²SCAN relaxation in our DFT code, 128 runs (165 atoms): 150 to 1,393 s each on 16 vCPUs (AMD EPYC, Intel Xeon).", "HSE06 single point in our DFT code, 3 runs (165 atoms): 461 to 1,679 s each on 16 vCPUs (AMD EPYC, Intel Xeon)."]}